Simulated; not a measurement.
{"formula": "La3(TeO6)(BO3)", "space_group": "P6_3", "property": "electronic permittivity and Born charges", "method": {"name": "HSE06 perturbation theory, with the ions held, on the structure from r²SCAN", "program": "dft", "known_error": "In our tests of HSE06 on 19 crystals without moments, the electronic permittivity was typically 2% from the measured one, and at worst 35% too low."}, "notes": ["The indices and the reflectance, at normal incidence, hold well below the gap and above the vibrations, and the polarisability is by Clausius and Mossotti's relation. A single permittivity is a mean over directions, and the single index and the reflectance follow from the mean electronic permittivity. The principal indices are listed lowest first, and the birefringence is their spread.", "Tensors have x along a and y in the plane of a and b, and a Born tensor is that of the atom at its site's listed position, with a row for each direction of the field. An element's sites are numbered in the structure's order.", "The structure's stability wasn't tested in HSE06.", "The values leave out spin–orbit coupling.", "The remaining notes are on the crystal's structure and ground state.", "The gap in r²SCAN is typically 20 to 30% too narrow, by our tests."], "structure": {"cell": {"a": 8.929, "c": 5.685}, "sites": [["La", "6c", 0.0729, 0.3523, 0], ["B", "2a", 0, 0, 0.334], ["Te", "2b", "1/3", "2/3", 0.4588], ["O", "6c", 0.0393, 0.1697, 0.3414], ["O", "6c", 0.1365, 0.605, 0.25], ["O", "6c", 0.2236, 0.7579, 0.6541]], "relaxed_in": "r²SCAN", "starting_structure": "a guess, made by putting other elements into another crystal's structure, and relaxing or resizing it with learned potentials"}, "values": {"electronic_permittivity": 3.6, "refractive_index": 1.9, "principal_refractive_indices": [1.89, 1.901, 1.901], "birefringence": 0.011, "reflectance_below_the_gap": 0.096, "electronic_polarisability_Å3_per_formula_unit": 21.8, "electronic_permittivity_tensor": [[3.61, 0, 0], [0, 3.61, 0], [0, 0, 3.57]], "born_charges_e": [{"site": "La", "mean": 4.11, "tensor": [[3.94, 0.13, -0.09], [0.12, 4.15, -0.15], [-0.29, 0.22, 4.23]]}, {"site": "B", "mean": 2.08, "tensor": [[2.73, -0.06, 0], [0.06, 2.73, 0], [0, 0, 0.79]]}, {"site": "Te", "mean": 5.09, "tensor": [[5.08, 0.02, 0], [-0.02, 5.08, 0], [0, 0, 5.12]]}, {"site": "O1", "mean": -2.07, "tensor": [[-2.07, 0.2, -0.19], [0.08, -2.54, 0.36], [-0.18, 0.27, -1.61]]}, {"site": "O2", "mean": -2.2, "tensor": [[-2.31, 0, -0.03], [0.05, -2.11, -0.5], [-0.07, -0.48, -2.19]]}, {"site": "O3", "mean": -2.23, "tensor": [[-2.43, 0.13, 0.39], [0.18, -1.85, -0.88], [0.25, -0.75, -2.4]]}]}, "ground_state": {"method": "r²SCAN", "program": "dft", "energy_above_hull_meV_per_atom": 0, "magnetic_order": "none"}, "run_times": {"this_property": ["HSE06 single point (28 atoms, 12 k-points): 22 s on 16 vCPUs (AMD EPYC).", "HSE06 DFPT permittivity and Born charges with their ground state (28 atoms, 12 k-points, further k-points of its own for the field's response): 88 s on 16 vCPUs (AMD EPYC).", "Together these used 29 vCPU-minutes."]}}